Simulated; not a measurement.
{"formula": "HfMn", "space_group": "Pm-3m", "property": "plasma frequency and Fermi velocity", "method": {"name": "r²SCAN", "program": "The DFT code and BoltzTraP2 26.3.1", "known_error": "In our tests on 28 metals, its plasma frequencies missed the measured ones by 13% in the median and were mostly too high, most of all in the magnets Fe and FeSn, at 1.7 and 2.6 times the measured."}, "notes": ["BoltzTraP2 interpolated the bands from 204 irreducible k-points. The sums over the Fermi surface are at 300 K, without spin–orbit coupling. The plasma frequency is Drude's, unscreened. All electrons are taken to have one mean free path λ, which isn't calculated. Correlations that make electrons heavier are left out.", "These are the figures of the magnetic order that is given, and can change much with that order.", "The remaining notes are on the crystal's structure and ground state.", "r²SCAN can give a metal moments that are too large, or that the real one lacks, and can choose the wrong order.", "r²SCAN's large moments on Mn made several metals' volumes over 5% too large in our tests."], "caution": "The crystal's structure or ground state is in some doubt; see the notes after the results.", "values": {"plasma_frequency_eV": 6.26, "rms_fermi_velocity_1e5_m_per_s": 4.01, "resistivity_times_mean_free_path_1e-16_ohm_m2": 5.8, "spin_polarisation_of_current_percent": 8}, "structure": {"cell": {"a": 3.292}, "sites": [["Hf", "1a", 0, 0, 0], ["Mn", "1b", 0.5, 0.5, 0.5]], "relaxed_in": "r²SCAN", "starting_structure": "a calculated one from the Alexandria database"}, "ground_state": {"method": "r²SCAN", "program": "dft", "energy_above_hull_meV_per_atom": 142, "magnetic_order": "ferromagnetic"}, "notes_on_the_results": {"notes": ["The mean plasma frequency is 4.60 eV for the majority spin and 4.25 eV for the minority spin, which add in squares. In these sums the two spins have 0.34 and 1.33 states per eV and atom, with root-mean-square velocities of 6.51 and 3.05 × 10⁵ m/s. With one relaxation time, the current's spin polarisation is 8%, in favour of the majority spin.", "The remaining notes are on the crystal's structure and ground state.", "Another structure of this formula, one from the Materials Project in space group Fd-3m, lies 132 meV per atom below the crystal."]}, "run_times": {"this_property": ["r²SCAN single point with band energies, 3 runs (2 atoms, 5,488 k-points, spin-polarised): from 7 s (bands at 85 k-points) to 25 s (bands at 204 k-points) on 4 vCPUs, summing to 41 s.", "BoltzTraP2, band interpolation and Boltzmann transport, 2 runs (2 atoms, 6 bands): 8 s (85 irreducible k-points) and 9 s (204 irreducible k-points) on 4 vCPUs (AMD EPYC).", "Together these used 3.9 vCPU-minutes."]}}